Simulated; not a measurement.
{"formula": "CaSn2F6", "space_group": "C2/c", "property": "band gap", "method": {"name": "HSE06, without phonons or spin–orbit coupling, but for the values that name the coupling", "program": "dft"}, "notes": ["HSE06's band edges were sought on its k-mesh, at points where the ground state's bands lie at or near their edges, and where its own levels pointed to a narrower gap. So a place that symmetry doesn't fix is usually taken from those bands, and is only rough.", "The change that spin–orbit coupling makes to the gap is from HSE06 made self-consistent with it.", "Coordinates of k are in the reciprocal axes of the conventional cell."], "caution": "The crystal's structure or ground state is in some doubt; see the notes after the results.", "structure": {"cell": {"a": 9.589, "b": 11.355, "c": 5.37, "beta": 103.34}, "sites": [["Ca", "4e", 0, 0.1215, 0.25], ["Sn", "8f", 0.1749, 0.3873, 0.1035], ["F", "8f", 0.1268, 0.3023, 0.4141], ["F", "8f", 0.14, 0.0409, 0.6177], ["F", "8f", 0.1357, 0.1971, -0.0191]], "relaxed_in": "r²SCAN", "starting_structure": "a calculated one from the Alexandria database"}, "values": {"band_gap_eV": 4.49, "gap_type": "indirect", "valence_top_at": "Γ", "conduction_bottom_at": "near k = (0.07, 0.07, 0.25)", "least_direct_gap_eV": 4.56, "least_direct_gap_at": "near k = (0.07, 0, 0.21)", "band_gap_with_spin_orbit_eV": 4.48, "least_direct_gap_with_spin_orbit_eV": 4.55}, "ground_state": {"method": "r²SCAN", "program": "dft", "energy_above_hull_meV_per_atom": 47, "band_gap_eV": 3.94, "band_gap_with_spin_orbit_eV": 3.92, "magnetic_order": "none"}, "notes_on_the_results": {"notes": ["The remaining notes are on the crystal's structure and ground state.", "The crystal's relaxation moved far from the starting structure.", "The crystal lies 47 meV per atom above another structure of this formula, a measured one (COD 1526708) in space group P-1."], "on_the_method": {"known_error": "In our tests on ten ionic halides to which it gave 4 to 6 eV, HSE06 was 1.1 to 2.6 eV narrower than the measured band gap."}}, "run_times": {"this_property": ["HSE06 single point with band energies, 2 runs (18 atoms): 11 s (12 k-points, bands at 2 k-points) and 23 s (24 k-points, bands at 7 k-points) on 16 vCPUs (AMD EPYC).", "HSE06+SOC single point with band energies (18 atoms, 12 k-points, bands at 2 k-points): 83 s on 16 vCPUs (AMD EPYC).", "Together these used 31 vCPU-minutes."]}}